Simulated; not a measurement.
{"material": "amorphous SiO₂/largely crystalline HfO₂ with an oxide layer of 50% Ba and 50% Ca", "family": "dipole layers between amorphous silica and largely crystalline hafnia", "design": {"dopant": "Ca", "codopant": "Ba", "share": 50}, "added_cations_1e14_per_cm2": {"Ba": 3.63, "Ca": 3.63}, "method": "Learned potentials made this structure. NEP89 quenched the two films, and PET-MAD relaxed them, and then, with every mass set to 25 u, melted the middle of the stack at 5000 K, held it at 3200 K for 4.5 ps, cooled it to 1400 K in 9 ps and then to 100 K, and relaxed it. r²SCAN at 500 eV (PAW, Γ point, dipole correction) then relaxed it for up to 12 steps, towards 0.12 eV/Å. Atoms tagged 0 stayed where the potentials put them, and those tagged 2 moved as one body. The undoped stacks' and crystalline oxides' values were calculated beforehand in the DFT code, with the same PAW files. A threshold shift is the vacuum step of a blank, which is the same stack with a layer of HfO₂, less this stack's.", "check_against_measurements": "This method missed its check: for six elements, differences between mean shifts were 0.32 V off, where 0.25 was allowed and predicting no change gives 0.44. That supports a large change's direction, and not its size. The other quantities are unchecked. No measured shift was compared for Ba. No measured shift was compared for Ca.", "limits": "There is no silicon channel, gate metal or fixed charge, and the layer was put at the interface by hand. The potentials have no explicit long-range electrostatics. PET-MAD's energies favour large dipoles more than r²SCAN's do, so it probably exaggerates differences between layers. The slab's free faces can set its gap. The melt's height is fixed by an assumed volume for each oxide, which the added thickness mostly repeats.", "note": "This is one small glass. Its step scatters from glass to glass by 0.6 to 1.2 V, depending on the layer, so only the mean of many is a prediction. A state's shares are as the DFT code divides it among the atoms, and another division would give other shares.", "zero_of_the_shifts": "The blank only adds HfO₂ to HfO₂, which should shift nothing, yet its vacuum step lies 0.26 ± 0.05 V from that of the stack with no layer, for an unknown cause. So the zero of these shifts is unsure by about that much, and those from the blank were mostly more negative than the measured ones.", "threshold_shift_of_all_cells_V": {"mean": -1.093, "standard_error": 0.077, "cells": 128, "mean_from_the_stack_with_no_layer": -0.828}, "r2SCAN": {"vacuum_step_hafnia_less_silica_eV": -1.592, "slab_gap_eV": 3.732, "highest_filled_state_shares": {"O": 0.93, "Si": 0.04, "Hf": 0.0, "Ba": 0.03, "Ca": 0.0}, "lowest_empty_state_shares": {"O": 0.41, "Si": 0.0, "Hf": 0.58, "Ba": 0.0, "Ca": 0.0}, "threshold_shift_V": 0.302, "largest_force_left_eV_per_angstrom": 0.108, "dopants": {"Ba": {"effective_coordination_number": 5.99, "oxygen_bond_angstrom": 2.768, "share_of_its_oxygens_on_Si": 0.64, "share_of_its_oxygens_on_Hf": 0.55}, "Ca": {"effective_coordination_number": 4.65, "oxygen_bond_angstrom": 2.381, "share_of_its_oxygens_on_Si": 0.37, "share_of_its_oxygens_on_Hf": 0.63}}, "Si_O_Si_bridges": 42, "oxygens_on_one_Si": 12, "O_O_bonds": 0}, "structure_from_the_learned_potentials": {"cell_angstrom": [10.5, 10.5, 29.0], "elements": "O O O Si O Si Si Si Si O O O Si O O Si O O Si O Si O O Si O Si O Si O Si O O O O O Si O O Si O Si O O O O O O Si O O O O O O O Si O Si Si Si Si O Si O O O O O Si O O O O Hf O Hf Hf O O O O O O O O O Hf Hf O O O Hf O Hf O O O O Hf O Hf O O O Hf O Hf Hf O O O O Hf Hf Hf O Hf Hf O Hf O O O Hf Hf Hf O O O Hf O Hf O O O O O O O O Hf O O O Ba Ca O Ba O Ca Ca O Ba O Ca O O Ba O O", "tags": "1010011110010111110000110000100011111101010100100001000111101011010101002212212212222111212111222221221121112122122111121111221212211121211112221111111111111111", "positions_angstrom": [[4.355, 4.85, 12.536], [8.64, 5.703, 7.548], [2.095, 9.756, 9.092], [5.654, 4.928, 6.739], [6.681, 10.021, 8.848], [6.036, 1.026, 9.157], [0.548, 3.401, 13.133], [3.081, 4.327, 11.748], [1.586, 4.803, 9.247], [6.353, 4.644, 8.185], [8.553, 8.902, 7.43], [0.944, 1.92, 12.495], [1.719, 0.686, 8.53], [8.064, 0.319, 12.562], [9.501, 6.277, 11.186], [8.897, 9.697, 11.68], [4.549, 0.711, 9.795], [10.344, 9.576, 12.293], [2.967, 1.622, 5.96], [2.766, 3.223, 5.649], [8.082, 9.222, 8.928], [2.188, 3.916, 8.018], [7.828, 7.695, 9.557], [2.107, 1.537, 11.374], [8.873, 7.211, 5.401], [7.969, 4.474, 8.395], [9.904, 9.843, 5.389], [2.728, 4.519, 6.603], [1.813, 7.529, 10.516], [0.227, 0.651, 5.93], [0.451, 7.987, 6.771], [4.494, 1.259, 5.467], [9.646, 3.917, 12.387], [8.989, 9.951, 10.067], [8.33, 4.354, 9.974], [2.678, 8.3, 9.465], [1.49, 1.578, 9.878], [8.047, 8.312, 12.036], [8.563, 2.838, 6.007], [2.87, 0.14, 11.723], [8.208, 5.837, 5.978], [6.767, 2.01, 10.152], [2.876, 1.287, 7.554], [5.472, 10.204, 12.073], [8.455, 3.114, 7.621], [5.592, 3.574, 5.873], [2.826, 4.988, 10.29], [9.53, 8.482, 6.217], [0.432, 0.506, 7.546], [6.58, 5.996, 5.93], [1.726, 0.815, 5.268], [2.439, 7.448, 17.144], [4.114, 5.325, 6.864], [0.811, 6.047, 8.557], [7.326, 1.817, 5.592], [7.995, 7.013, 11.021], [3.267, 8.262, 14.845], [4.265, 10.16, 10.962], [3.08, 6.863, 15.704], [1.43, 6.865, 7.305], [6.494, 0.558, 13.085], [1.761, 5.754, 6.154], [9.627, 4.677, 10.923], [0.41, 4.121, 10.136], [8.563, 4.352, 5.322], [3.24, 2.704, 11.56], [5.712, 1.647, 7.706], [4.1, 8.676, 10.312], [5.797, 2.002, 6.135], [6.889, 6.02, 11.582], [2.737, 7.598, 7.935], [9.898, 2.016, 5.626], [8.189, 3.136, 21.918], [9.663, 10.135, 23.303], [6.541, 10.461, 18.256], [9.664, 3.135, 23.303], [1.825, 8.385, 22.2], [7.108, 8.379, 20.118], [0.458, 4.883, 23.671], [2.938, 6.635, 21.915], [4.504, 6.087, 15.805], [5.659, 6.637, 21.721], [8.517, 1.386, 23.732], [3.266, 4.885, 23.729], [8.187, 6.638, 21.919], [9.353, 1.452, 15.842], [6.109, 2.286, 18.345], [2.11, 9.596, 16.099], [0.458, 8.386, 23.674], [1.045, 0.121, 17.61], [5.658, 10.135, 21.722], [0.679, 10.172, 19.515], [5.602, 4.449, 17.842], [8.988, 6.673, 19.64], [0.412, 3.134, 21.715], [5.706, 1.385, 23.678], [2.94, 3.135, 21.915], [8.518, 8.387, 23.732], [4.412, 3.134, 23.305], [3.956, 9.88, 17.135], [7.076, 1.386, 22.207], [3.265, 1.386, 23.728], [0.27, 6.561, 18.623], [1.746, 0.828, 15.209], [7.077, 4.886, 22.205], [9.581, 8.85, 19.397], [4.968, 4.893, 19.703], [7.995, 10.136, 19.636], [0.409, 10.134, 21.716], [7.918, 3.022, 17.968], [0.41, 6.636, 21.716], [8.519, 4.888, 23.731], [6.386, 6.117, 16.852], [7.074, 8.387, 22.208], [1.828, 4.884, 22.2], [6.839, 4.922, 20.15], [2.175, 6.784, 19.047], [0.614, 2.002, 16.487], [8.053, 6.476, 17.958], [4.409, 10.135, 23.306], [9.603, 0.929, 19.694], [6.302, 10.187, 14.455], [2.45, 4.87, 19.868], [9.067, 2.991, 19.594], [1.826, 1.386, 22.199], [9.663, 6.636, 23.303], [9.44, 4.827, 20.099], [5.707, 4.885, 23.676], [2.47, 2.892, 17.142], [4.41, 6.634, 23.306], [5.662, 3.134, 21.721], [5.746, 10.048, 16.397], [1.899, 1.261, 20.067], [4.359, 2.878, 19.31], [3.265, 8.385, 23.727], [2.02, 8.542, 19.979], [0.458, 1.386, 23.671], [7.197, 1.573, 20.085], [4.322, 6.691, 19.051], [0.249, 2.935, 18.38], [2.281, 2.965, 19.077], [2.937, 10.136, 21.916], [8.186, 10.136, 21.919], [5.706, 8.385, 23.68], [1.24, 7.49, 12.787], [6.296, 3.685, 11.511], [0.445, 3.332, 14.732], [5.715, 7.352, 13.471], [1.703, 4.474, 12.664], [7.648, 2.867, 15.468], [4.892, 8.876, 19.439], [6.321, 2.139, 13.356], [10.101, 6.44, 16.15], [7.296, 5.261, 15.403], [10.214, 0.17, 14.164], [6.266, 8.128, 16.45], [0.487, 8.784, 15.288], [3.783, 3.582, 15.073], [5.805, 1.756, 16.47], [1.989, 5.877, 15.092]]}, "structure_after_r2SCAN": {"cell_angstrom": [10.5, 10.5, 29.0], "elements": "O O O Si O Si Si Si Si O O O Si O O Si O O Si O Si O O Si O Si O Si O Si O O O O O Si O O Si O Si O O O O O O Si O O O O O O O Si O Si Si Si Si O Si O O O O O Si O O O O Hf O Hf Hf O O O O O O O O O Hf Hf O O O Hf O Hf O O O O Hf O Hf O O O Hf O Hf Hf O O O O Hf Hf Hf O Hf Hf O Hf O O O Hf Hf Hf O O O Hf O Hf O O O O O O O O Hf O O O Ba Ca O Ba O Ca Ca O Ba O Ca O O Ba O O", "tags": "1010011110010111110000110000100011111101010100100001000111101011010101002212212212222111212111222221221121112122122111121111221212211121211112221111111111111111", "positions_angstrom": [[4.356, 4.888, 12.478], [8.64, 5.703, 7.548], [2.097, 9.756, 9.099], [5.654, 4.928, 6.739], [6.681, 10.021, 8.848], [6.024, 1.019, 9.148], [0.535, 3.443, 13.083], [3.076, 4.35, 11.713], [1.584, 4.803, 9.234], [6.353, 4.644, 8.185], [8.553, 8.902, 7.43], [0.925, 1.969, 12.46], [1.719, 0.686, 8.53], [8.099, 0.392, 12.45], [9.515, 6.285, 11.158], [8.954, 9.762, 11.608], [4.515, 0.714, 9.732], [10.401, 9.687, 12.221], [2.967, 1.622, 5.96], [2.766, 3.223, 5.649], [8.082, 9.222, 8.928], [2.188, 3.916, 8.018], [7.834, 7.709, 9.556], [2.098, 1.559, 11.369], [8.873, 7.211, 5.401], [7.969, 4.474, 8.395], [9.904, 9.843, 5.389], [2.728, 4.519, 6.603], [1.84, 7.502, 10.499], [0.227, 0.651, 5.93], [0.451, 7.987, 6.771], [4.494, 1.259, 5.467], [9.625, 3.937, 12.357], [9.03, 9.978, 10.0], [8.312, 4.357, 9.972], [2.69, 8.299, 9.458], [1.485, 1.583, 9.871], [8.136, 8.364, 12.01], [8.563, 2.838, 6.007], [2.878, 0.172, 11.716], [8.208, 5.837, 5.978], [6.731, 1.997, 10.162], [2.876, 1.287, 7.554], [5.498, 10.27, 11.986], [8.455, 3.114, 7.621], [5.592, 3.574, 5.873], [2.838, 4.989, 10.251], [9.53, 8.482, 6.217], [0.432, 0.506, 7.546], [6.58, 5.996, 5.93], [1.726, 0.815, 5.268], [2.466, 7.554, 16.972], [4.114, 5.325, 6.864], [0.811, 6.047, 8.557], [7.326, 1.817, 5.592], [8.028, 7.049, 11.02], [3.204, 8.332, 14.636], [4.251, 10.194, 10.924], [3.09, 6.952, 15.541], [1.43, 6.865, 7.305], [6.533, 0.666, 12.945], [1.761, 5.754, 6.154], [9.619, 4.684, 10.895], [0.403, 4.126, 10.12], [8.563, 4.352, 5.322], [3.234, 2.725, 11.555], [5.712, 1.647, 7.706], [4.102, 8.687, 10.324], [5.797, 2.002, 6.135], [6.901, 6.086, 11.577], [2.737, 7.598, 7.935], [9.898, 2.016, 5.626], [8.152, 3.335, 21.71], [9.626, 10.334, 23.095], [6.504, 10.64, 18.078], [9.627, 3.334, 23.095], [1.788, 8.584, 21.992], [7.069, 8.578, 19.918], [0.421, 5.082, 23.463], [2.901, 6.834, 21.707], [4.543, 6.233, 15.606], [5.622, 6.836, 21.513], [8.48, 1.585, 23.524], [3.229, 5.084, 23.521], [8.15, 6.837, 21.711], [9.319, 1.533, 15.758], [6.092, 2.468, 18.149], [2.073, 9.669, 15.922], [0.421, 8.584, 23.466], [1.038, 0.21, 17.432], [5.621, 10.334, 21.514], [0.647, 10.341, 19.333], [5.583, 4.633, 17.638], [8.976, 6.868, 19.45], [0.375, 3.333, 21.507], [5.67, 1.584, 23.47], [2.904, 3.334, 21.707], [8.481, 8.586, 23.524], [4.375, 3.333, 23.097], [3.933, 10.006, 16.924], [7.039, 1.585, 21.999], [3.228, 1.585, 23.52], [0.263, 6.773, 18.448], [1.662, 0.877, 15.023], [7.04, 5.085, 21.997], [9.553, 9.028, 19.246], [4.939, 5.073, 19.49], [7.974, 10.323, 19.443], [0.372, 10.333, 21.508], [7.893, 3.221, 17.77], [0.373, 6.834, 21.508], [8.482, 5.087, 23.523], [6.426, 6.267, 16.639], [7.037, 8.585, 22.0], [1.79, 5.082, 21.992], [6.808, 5.104, 19.946], [2.168, 6.964, 18.876], [0.608, 2.082, 16.344], [8.057, 6.654, 17.765], [4.372, 10.334, 23.098], [9.582, 1.115, 19.469], [6.354, 10.322, 14.326], [2.428, 5.049, 19.67], [9.038, 3.184, 19.393], [1.789, 1.584, 21.991], [9.626, 6.834, 23.095], [9.424, 5.019, 19.885], [5.67, 5.083, 23.468], [2.461, 2.963, 16.967], [4.373, 6.833, 23.098], [5.625, 3.333, 21.513], [5.739, 10.194, 16.235], [1.871, 1.439, 19.867], [4.336, 3.057, 19.097], [3.228, 8.584, 23.519], [2.006, 8.738, 19.785], [0.421, 1.585, 23.463], [7.172, 1.767, 19.883], [4.301, 6.881, 18.89], [0.231, 3.121, 18.193], [2.262, 3.135, 18.891], [2.9, 10.334, 21.708], [8.149, 10.335, 21.711], [5.669, 8.584, 23.472], [1.176, 7.53, 12.746], [6.28, 3.766, 11.411], [0.393, 3.435, 14.676], [5.6, 7.531, 13.278], [1.689, 4.509, 12.608], [7.672, 2.982, 15.279], [4.85, 9.069, 19.26], [6.365, 2.246, 13.214], [10.108, 6.371, 16.003], [7.377, 5.376, 15.244], [10.07, 0.14, 14.156], [6.255, 8.28, 16.27], [0.438, 8.805, 15.204], [3.885, 3.669, 14.971], [5.783, 1.924, 16.28], [2.022, 5.916, 14.976]]}, "run_times": ["melt and quench of 2 cells with the learned potential PET-MAD, 64 runs (160 atoms): 1,966 to 6,242 s each on 4 vCPUs (AMD EPYC, Intel Xeon).", "r²SCAN relaxation, 128 runs (160 atoms): 118 to 1,112 s each on 16 vCPUs (AMD EPYC, Intel Xeon).", "HSE06 single point, 4 runs (160 atoms): 519 to 1,405 s each on 16 vCPUs (AMD EPYC, Intel Xeon)."]}